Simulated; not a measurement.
{"material": "amorphous SiO₂/largely crystalline HfO₂ with an oxide layer of 75% B and 25% P", "family": "dipole layers between amorphous silica and largely crystalline hafnia", "design": {"dopant": "P", "codopant": "B", "share": 75}, "added_cations_1e14_per_cm2": {"B": 5.44, "P": 1.81}, "method": "Learned potentials made this structure. NEP89 quenched the two films, and PET-MAD relaxed them, and then, with every mass set to 25 u, melted the middle of the stack at 5000 K, held it at 3200 K for 4.5 ps, cooled it to 1400 K in 9 ps and then to 100 K, and relaxed it. r²SCAN at 500 eV (PAW, Γ point, dipole correction) then relaxed it for up to 12 steps, towards 0.12 eV/Å. Atoms tagged 0 stayed where the potentials put them, and those tagged 2 moved as one body. The undoped stacks' and crystalline oxides' values were calculated beforehand in the DFT code, with the same PAW files. A threshold shift is the vacuum step of a blank, which is the same stack with a layer of HfO₂, less this stack's. In trials with P alone, no chain of bonds joined the silica to the hafnia in 3 of 16 cells. The shift of such a cell is that of two separate faces with the oxide between them, and not of a bonded gate stack.", "check_against_measurements": "This method missed its check: for six elements, differences between mean shifts were 0.32 V off, where 0.25 was allowed and predicting no change gives 0.44. That supports a large change's direction, and not its size. The other quantities are unchecked. No measured shift was compared for B. No measured shift was compared for P.", "limits": "There is no silicon channel, gate metal or fixed charge, and the layer was put at the interface by hand. The potentials have no explicit long-range electrostatics. PET-MAD's energies favour large dipoles more than r²SCAN's do, so it probably exaggerates differences between layers. The slab's free faces can set its gap. The melt's height is fixed by an assumed volume for each oxide, which the added thickness mostly repeats.", "note": "This is one small glass. Its step scatters from glass to glass by 0.6 to 1.2 V, depending on the layer, so only the mean of many is a prediction. A state's shares are as the DFT code divides it among the atoms, and another division would give other shares.", "zero_of_the_shifts": "The blank only adds HfO₂ to HfO₂, which should shift nothing, yet its vacuum step lies 0.26 ± 0.05 V from that of the stack with no layer, for an unknown cause. So the zero of these shifts is unsure by about that much, and those from the blank were mostly more negative than the measured ones.", "threshold_shift_of_all_cells_V": {"mean": -0.31, "standard_error": 0.099, "cells": 124, "mean_from_the_stack_with_no_layer": -0.061}, "r2SCAN": {"vacuum_step_hafnia_less_silica_eV": -2.514, "slab_gap_eV": 2.669, "highest_filled_state_shares": {"O": 0.95, "Si": 0.02, "Hf": 0.02, "B": 0.01, "P": 0.0}, "lowest_empty_state_shares": {"O": 0.46, "Si": 0.0, "Hf": 0.54, "B": 0.0, "P": 0.0}, "threshold_shift_V": 0.889, "largest_force_left_eV_per_angstrom": 0.062, "dopants": {"B": {"effective_coordination_number": 2.98, "oxygen_bond_angstrom": 1.366, "share_of_its_oxygens_on_Si": 0.38, "share_of_its_oxygens_on_Hf": 0.44}, "P": {"effective_coordination_number": 3.97, "oxygen_bond_angstrom": 1.541, "share_of_its_oxygens_on_Si": 0.25, "share_of_its_oxygens_on_Hf": 0.62}}, "Si_O_Si_bridges": 42, "oxygens_on_one_Si": 12, "O_O_bonds": 0}, "structure_from_the_learned_potentials": {"cell_angstrom": [10.5, 10.5, 29.0], "elements": "O Si O O O O O O O O O O O Si Si Si O O Si Si O O O O Si Si O Si Si O Si O Si O O O O Si O Si Si O O O Si O O O O O Si O O O O O O O Si O Si O Si O O Si Si Si Si O O O O Hf O O O Hf O O O Hf O O Hf O O Hf Hf O O Hf O O O O Hf O O O O Hf Hf O Hf O Hf Hf O Hf O O O Hf O O Hf O O Hf O O O Hf Hf O Hf O O O O Hf Hf O O Hf O O O O O Hf O O O O O B O B O B O O B O O B O P B O O O O P", "tags": "1001100011101111001100100000111001101100011111010110100111100001110011001211212221112211222111111221212222212112122211212211211122122112211122211111111111111111111111", "positions_angstrom": [[6.411, 9.052, 14.307], [8.002, 7.991, 5.995], [7.133, 3.147, 7.366], [7.94, 6.582, 9.415], [1.22, 6.268, 10.62], [8.863, 3.274, 5.458], [6.727, 7.056, 5.608], [1.797, 2.548, 8.444], [0.131, 7.764, 12.163], [8.522, 2.391, 18.054], [3.33, 7.788, 12.448], [3.029, 1.208, 6.53], [9.368, 10.049, 11.972], [8.722, 0.699, 12.873], [9.675, 4.341, 11.12], [4.978, 0.785, 16.52], [7.755, 9.486, 5.333], [6.931, 1.698, 5.109], [4.943, 4.817, 11.373], [3.002, 9.283, 11.847], [6.109, 5.636, 7.741], [7.339, 0.576, 7.469], [10.252, 4.046, 9.634], [2.779, 5.827, 8.346], [5.842, 5.8, 6.154], [6.678, 1.872, 8.236], [9.803, 2.257, 7.913], [6.895, 0.259, 5.91], [4.316, 8.799, 9.405], [4.945, 5.656, 12.741], [3.886, 6.654, 13.482], [10.271, 7.116, 8.126], [10.006, 3.238, 6.595], [1.496, 9.577, 11.165], [5.578, 3.321, 11.604], [5.298, 10.439, 5.912], [5.94, 5.462, 10.306], [7.015, 2.612, 11.279], [10.113, 4.796, 7.041], [2.876, 5.554, 6.746], [8.895, 7.682, 8.784], [7.032, 2.004, 9.778], [8.235, 3.669, 11.381], [6.328, 0.825, 15.487], [10.424, 9.079, 11.241], [0.383, 3.822, 12.088], [8.03, 8.326, 7.579], [3.464, 5.038, 10.718], [1.516, 6.285, 6.162], [4.171, 9.702, 10.755], [0.596, 2.229, 12.102], [4.183, 9.732, 8.078], [7.37, 1.376, 12.278], [0.881, 2.665, 5.946], [4.234, 6.1, 6.023], [9.58, 8.691, 9.882], [3.615, 1.316, 15.912], [3.148, 7.732, 9.752], [2.651, 6.197, 9.899], [3.01, 3.944, 6.553], [10.464, 6.344, 6.702], [6.355, 4.455, 5.338], [4.367, 0.51, 7.116], [2.613, 5.723, 13.905], [0.356, 1.714, 10.528], [6.36, 6.432, 9.131], [2.219, 2.569, 6.865], [7.271, 3.165, 5.753], [0.323, 2.601, 9.159], [5.659, 7.898, 9.206], [9.401, 7.14, 5.696], [5.075, 1.674, 8.018], [6.504, 4.287, 17.16], [9.088, 10.099, 23.463], [4.93, 4.329, 19.44], [0.141, 7.415, 20.28], [5.588, 8.635, 22.07], [9.326, 5.735, 19.532], [2.088, 0.858, 21.883], [2.089, 3.384, 22.072], [7.338, 0.892, 23.839], [6.159, 7.665, 15.919], [2.192, 8.635, 19.35], [9.868, 4.44, 17.948], [7.337, 7.517, 22.36], [3.836, 6.143, 23.831], [2.751, 7.62, 16.881], [3.892, 8.651, 18.113], [2.088, 10.1, 23.465], [3.839, 8.951, 23.891], [9.086, 0.853, 21.88], [6.404, 9.871, 20.244], [4.581, 9.821, 19.7], [0.46, 2.248, 20.151], [8.748, 7.226, 18.461], [0.193, 10.091, 17.216], [6.344, 3.129, 18.757], [3.838, 0.893, 23.835], [2.088, 8.634, 22.072], [8.413, 0.135, 14.374], [5.589, 6.11, 21.878], [1.925, 6.586, 19.611], [3.838, 2.268, 22.364], [9.088, 3.378, 22.075], [5.588, 4.852, 23.46], [7.335, 3.703, 23.89], [3.836, 7.519, 22.362], [2.052, 3.393, 19.639], [7.337, 8.951, 23.887], [9.185, 1.165, 19.684], [3.382, 2.033, 20.253], [0.339, 3.7, 23.89], [7.288, 1.823, 20.252], [5.589, 10.102, 23.463], [9.09, 8.63, 22.072], [0.335, 6.141, 23.84], [10.056, 8.775, 18.562], [8.212, 9.997, 19.2], [9.091, 6.102, 21.879], [2.26, 0.047, 19.924], [2.082, 6.107, 21.881], [3.839, 3.702, 23.89], [0.758, 4.939, 20.069], [1.564, 1.003, 16.509], [0.338, 7.513, 22.365], [5.522, 1.563, 17.86], [5.758, 6.146, 19.616], [2.569, 5.048, 18.268], [0.339, 8.95, 23.891], [7.337, 6.144, 23.831], [0.721, 7.088, 17.883], [2.088, 4.851, 23.463], [7.337, 2.266, 22.365], [2.12, 2.883, 17.669], [7.476, 4.921, 19.7], [0.338, 2.265, 22.364], [5.588, 3.385, 22.069], [7.624, 9.24, 16.346], [5.461, 7.269, 17.888], [0.224, 10.249, 19.913], [5.591, 0.859, 21.883], [9.088, 4.85, 23.464], [0.336, 0.89, 23.835], [7.256, 6.019, 15.731], [9.543, 5.891, 11.463], [4.942, 9.636, 16.755], [3.912, 7.026, 20.126], [7.377, 4.795, 16.269], [2.485, 4.436, 15.889], [1.528, 7.06, 16.771], [2.008, 1.749, 12.667], [2.39, 4.165, 17.206], [2.683, 0.198, 18.035], [8.487, 3.936, 15.953], [0.184, 6.623, 11.44], [10.427, 2.424, 16.429], [1.15, 6.374, 15.659], [2.214, 0.676, 13.531], [9.888, 1.765, 13.064], [7.19, 10.071, 15.13], [2.093, 5.525, 15.13], [3.125, 10.242, 13.137], [4.633, 7.163, 14.806], [6.9, 7.89, 20.303], [1.451, 0.506, 14.626], [9.377, 3.295, 17.065]]}, "structure_after_r2SCAN": {"cell_angstrom": [10.5, 10.5, 29.0], "elements": "O Si O O O O O O O O O O O Si Si Si O O Si Si O O O O Si Si O Si Si O Si O Si O O O O Si O Si Si O O O Si O O O O O Si O O O O O O O Si O Si O Si O O Si Si Si Si O O O O Hf O O O Hf O O O Hf O O Hf O O Hf Hf O O Hf O O O O Hf O O O O Hf Hf O Hf O Hf Hf O Hf O O O Hf O O Hf O O Hf O O O Hf Hf O Hf O O O O Hf Hf O O Hf O O O O O Hf O O O O O B O B O B O O B O O B O P B O O O O P", "tags": "1001100011101111001100100000111001101100011111010110100111100001110011001211212221112211222111111221212222212112122211212211211122122112211122211111111111111111111111", "positions_angstrom": [[6.2, 9.148, 14.254], [8.002, 7.991, 5.995], [7.133, 3.147, 7.366], [7.93, 6.584, 9.407], [1.187, 6.285, 10.607], [8.863, 3.274, 5.458], [6.727, 7.056, 5.608], [1.797, 2.548, 8.444], [0.104, 7.766, 12.173], [8.173, 2.507, 17.908], [3.245, 7.799, 12.376], [3.029, 1.208, 6.53], [9.26, 10.002, 12.024], [8.611, 0.698, 12.868], [9.646, 4.342, 11.12], [4.666, 0.949, 16.36], [7.755, 9.486, 5.333], [6.931, 1.698, 5.109], [4.895, 4.86, 11.388], [2.925, 9.31, 11.829], [6.109, 5.636, 7.741], [7.339, 0.576, 7.469], [10.246, 4.043, 9.644], [2.779, 5.827, 8.346], [5.842, 5.8, 6.154], [6.678, 1.872, 8.236], [9.803, 2.257, 7.913], [6.895, 0.259, 5.91], [4.288, 8.812, 9.408], [4.815, 5.663, 12.785], [3.725, 6.682, 13.449], [10.271, 7.116, 8.126], [10.006, 3.238, 6.595], [1.414, 9.617, 11.175], [5.536, 3.363, 11.598], [5.298, 10.439, 5.912], [5.907, 5.532, 10.354], [6.965, 2.644, 11.267], [10.113, 4.796, 7.041], [2.876, 5.554, 6.746], [8.895, 7.682, 8.784], [7.008, 2.019, 9.778], [8.199, 3.682, 11.375], [6.046, 0.951, 15.362], [10.354, 9.082, 11.267], [0.332, 3.809, 12.111], [8.03, 8.326, 7.579], [3.427, 5.069, 10.714], [1.516, 6.285, 6.162], [4.108, 9.724, 10.755], [0.521, 2.214, 12.104], [4.183, 9.732, 8.078], [7.282, 1.386, 12.25], [0.881, 2.665, 5.946], [4.234, 6.1, 6.023], [9.548, 8.701, 9.892], [3.298, 1.506, 15.785], [3.098, 7.762, 9.717], [2.617, 6.222, 9.886], [3.01, 3.944, 6.553], [10.464, 6.344, 6.702], [6.355, 4.455, 5.338], [4.367, 0.51, 7.116], [2.393, 5.827, 13.839], [0.326, 1.712, 10.527], [6.344, 6.447, 9.134], [2.219, 2.569, 6.865], [7.271, 3.165, 5.753], [0.32, 2.602, 9.155], [5.634, 7.91, 9.224], [9.401, 7.14, 5.696], [5.075, 1.674, 8.018], [6.172, 4.427, 17.033], [8.67, 10.231, 23.345], [4.535, 4.475, 19.293], [-0.28, 7.564, 20.134], [5.17, 8.767, 21.952], [8.916, 5.878, 19.402], [1.67, 0.99, 21.765], [1.671, 3.516, 21.954], [6.92, 1.024, 23.721], [5.9, 7.792, 15.888], [1.81, 8.802, 19.253], [9.475, 4.573, 17.827], [6.919, 7.649, 22.242], [3.418, 6.275, 23.713], [2.372, 7.704, 16.815], [3.494, 8.854, 17.948], [1.67, 10.232, 23.347], [3.421, 9.083, 23.773], [8.668, 0.985, 21.762], [6.0, 10.006, 20.15], [4.217, 9.948, 19.565], [0.075, 2.352, 20.013], [8.305, 7.35, 18.334], [-0.216, 10.323, 17.179], [5.967, 3.287, 18.632], [3.42, 1.025, 23.717], [1.67, 8.766, 21.954], [8.207, 0.216, 14.38], [5.171, 6.242, 21.76], [1.515, 6.755, 19.445], [3.42, 2.4, 22.246], [8.67, 3.51, 21.957], [5.17, 4.984, 23.342], [6.917, 3.835, 23.772], [3.418, 7.651, 22.244], [1.651, 3.55, 19.547], [6.919, 9.083, 23.768], [8.78, 1.295, 19.539], [2.981, 2.184, 20.153], [-0.079, 3.832, 23.772], [6.906, 1.986, 20.13], [5.171, 10.234, 23.345], [8.672, 8.762, 21.954], [-0.083, 6.273, 23.722], [9.591, 8.924, 18.426], [7.797, 10.126, 19.105], [8.673, 6.234, 21.761], [1.778, 0.2, 19.791], [1.664, 6.239, 21.763], [3.42, 3.834, 23.771], [0.358, 5.096, 19.956], [1.227, 1.15, 16.393], [-0.081, 7.645, 22.247], [5.19, 1.714, 17.713], [5.341, 6.298, 19.502], [2.167, 5.188, 18.16], [-0.08, 9.082, 23.773], [6.919, 6.276, 23.713], [0.292, 7.262, 17.721], [1.67, 4.983, 23.345], [6.919, 2.398, 22.247], [1.768, 3.003, 17.589], [7.07, 5.07, 19.594], [-0.08, 2.397, 22.246], [5.17, 3.517, 21.951], [7.315, 9.413, 16.35], [5.077, 7.45, 17.797], [-0.222, 10.351, 19.833], [5.172, 0.991, 21.765], [8.67, 4.982, 23.345], [-0.082, 1.022, 23.717], [6.996, 6.171, 15.657], [9.524, 5.891, 11.465], [4.578, 9.805, 16.605], [3.488, 7.142, 20.028], [7.061, 4.924, 16.149], [2.205, 4.524, 15.803], [1.145, 7.157, 16.643], [1.903, 1.727, 12.735], [2.055, 4.277, 17.116], [2.32, 0.326, 17.908], [8.14, 4.041, 15.807], [0.162, 6.627, 11.44], [10.102, 2.582, 16.296], [0.834, 6.42, 15.55], [2.08, 0.619, 13.554], [9.792, 1.748, 13.042], [6.934, 10.195, 15.082], [1.826, 5.609, 15.036], [3.027, 10.217, 13.166], [4.392, 7.233, 14.801], [6.499, 8.016, 20.202], [1.245, 0.391, 14.603], [9.024, 3.422, 16.927]]}, "run_times": ["melt and quench of 2 cells with the learned potential PET-MAD, 64 runs (166 atoms): 1,981 to 5,864 s each on 4 vCPUs (AMD EPYC, Intel Xeon).", "r²SCAN relaxation, 127 runs (166 atoms): 99 to 917 s each on 16 vCPUs (AMD EPYC, Intel Xeon).", "HSE06 single point, 4 runs (166 atoms): 399 to 1,049 s each on 16 vCPUs (AMD EPYC, Intel Xeon)."]}